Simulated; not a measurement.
{"material": "amorphous Zr₇₁Ti₁₄Al₉Hf₆ oxide", "nominal_atomic_percent": {"Al": 3.05, "Hf": 2.03, "O": 66.16, "Ti": 4.74, "Zr": 24.03}, "how_its_cells_were_made": "The learned potential PET-MAD-S 1.6 cooled 6 melts of about 100 atoms (starting temperature 3500 to 3900 K) at 78 to 250 K/ps, with its pressure corrected to DFT's, to 45% of their starting temperature, and then to 300 K in a few ps. VASP, in r²SCAN+rVV10 without spin, then relaxed each glass's atoms and volume at 0 K. Springs kept the hot anions from pairing. So fast a quench leaves more disorder than a real glass has, and the composition may really crystallise or unmix.", "cell": "Number 5 of 6. One cell's values scatter about the glass's.", "atoms_in_the_cell": {"Al": 4, "Hf": 2, "O": 66, "Ti": 4, "Zr": 24}, "structure": {"method": "A learned potential's quench, last relaxed in r²SCAN+rVV10 by our DFT code.", "cubic_cell_side_angstrom": 10.608, "positions_angstrom": {"Al": [[0.17, 5.49, 2.48], [6.6, 1.51, 3.45], [3.67, 9.21, 6.72], [1.84, 6.29, 10.37]], "Hf": [[7.69, 3.72, 10.06], [6.14, 6.5, 0.38]], "O": [[2.89, 7.2, 9.17], [6.45, 2.19, 9.42], [2.32, 9.77, 0.36], [9.62, 3.46, 9.43], [0.92, 3.71, 2.44], [9.33, 5.87, 8.5], [8.21, 0.03, 5.53], [4.89, 3.26, 5.58], [7.51, 7.56, 1.44], [2.2, 7.26, 1.28], [9.68, 9.09, 0.62], [2.03, 8.36, 3.57], [4.85, 1.18, 7.1], [5.67, 0.87, 4.77], [2.85, 10.53, 5.79], [7.21, 0.22, 2.48], [0.7, 8.37, 5.57], [9.97, 9.53, 3.57], [5.47, 6.05, 6.51], [4.83, 8.11, 0.51], [4.08, 6.86, 4.28], [7.87, 7.69, 9.48], [7.46, 10.07, 0.15], [7.22, 8.34, 6.66], [5.84, 4.38, 0.27], [1.52, 4.84, 9.02], [2.94, 7.6, 6.65], [1.16, 5.67, 3.99], [2.92, 5.15, 5.84], [0.11, 1.99, 0.72], [9.66, 8.57, 7.53], [7.56, 0.2, 8.07], [10.17, 7.15, 2.12], [4.89, 9.36, 8.02], [7.12, 4.48, 8.25], [2.27, 9.67, 8.06], [5.58, 6.51, 9.0], [1.34, 0.04, 2.37], [6.32, 5.25, 4.2], [4.59, 0.3, 0.08], [2.98, 4.98, 0.45], [9.24, 4.61, 2.99], [8.1, 2.4, 0.98], [0.36, 5.33, 0.64], [3.09, 2.53, 1.01], [4.29, 4.0, 8.21], [3.48, 4.15, 3.49], [7.7, 3.0, 6.22], [0.08, 1.84, 4.08], [2.9, 1.54, 3.79], [5.47, 2.16, 2.2], [10.35, 0.04, 9.01], [10.25, 3.92, 5.57], [5.04, 8.99, 5.52], [4.22, 9.73, 2.65], [8.22, 6.19, 5.87], [8.03, 5.42, 0.37], [1.6, 2.03, 9.22], [4.96, 6.06, 1.97], [0.52, 7.52, 9.82], [8.09, 2.43, 3.83], [10.41, 2.23, 7.48], [7.71, 8.25, 4.07], [2.26, 2.43, 6.13], [0.84, 6.21, 6.79], [0.17, 0.18, 6.06]], "Ti": [[10.41, 1.74, 9.51], [1.97, 6.95, 5.08], [4.01, 1.58, 5.31], [4.46, 4.94, 4.81]], "Zr": [[9.35, 1.78, 5.73], [9.65, 2.64, 2.39], [8.13, 4.52, 4.77], [9.17, 8.83, 5.51], [3.86, 9.18, 9.75], [8.61, 9.58, 9.14], [7.43, 6.47, 7.85], [4.41, 4.03, 1.58], [5.82, 3.0, 7.56], [6.42, 1.04, 0.53], [1.57, 0.96, 7.36], [6.17, 7.37, 5.06], [9.38, 6.86, 0.18], [3.91, 5.89, 7.88], [1.57, 3.54, 4.45], [0.87, 8.81, 1.56], [8.27, 9.17, 2.22], [3.24, 0.58, 1.74], [1.56, 3.55, 0.19], [0.99, 7.94, 7.82], [6.32, 10.33, 6.56], [3.82, 7.78, 2.39], [10.57, 4.56, 7.7], [1.27, 10.25, 4.34]]}}, "density": {"method": "The volume that VASP's r²SCAN+rVV10 gave after the learned potential's quench.", "known_error": "It was 4% from the measured density (root mean square) in 45 oxide glasses and dense films.", "g_per_cm3": 5.43}, "thermal_conductivity": {"method": "Calculated by the harmonic theory of Allen and Feldman, in r²SCAN+rVV10 without spin, by our plane-wave PAW DFT code. That relaxed the cell's atoms again at its volume, to 0.003 eV/Å, and found its force constants by perturbation theory, at 500 eV and Γ. They were interpolated to 4×4×4 wavevectors, with the long-ranged forces of the Born charges. A mode's diffusivity sums its couplings to the others by the heat flux, and we gave that sum's delta function a Gaussian's standard deviation of 1.2 meV, which is four spacings of the lower half of the modes. The modes have Bose–Einstein statistics, and the structure is frozen at every temperature. Anharmonicity, the long free paths of sound waves, any electrons' heat and a film's interfaces are left out.", "known_error": "It usually reads low, and it failed its check on films. For about 55 bulk oxide glasses at room temperature, it gave a median 0.8 of the measured value, and 0.65 to 1.1 for eight in ten. About a quarter of those were measured as diffusivities, which we multiplied by our own heat capacities. For 19 oxide and nitride films the median was 0.8 too, but that range was 0.5 to 1.6, and it predicted the changes between one laboratory's films no better than assuming none. In–Zn and In–Ga–Zn oxides read 0.45 to 0.75, and no oxide of Hf or Zr could be checked. Other temperatures are nearly unchecked, and the cold values can be much lower still, as Si₃N₄'s was at 100 K.", "at_300_k_w_per_m_k": 1.04, "along_x_y_and_z_at_300_k_w_per_m_k": [0.986, 1.06, 1.06], "by_temperature_w_per_m_k": {"100 K": 0.466, "150 K": 0.68, "200 K": 0.84, "250 K": 0.954, "300 K": 1.04, "400 K": 1.14, "500 K": 1.19, "600 K": 1.23}}, "dielectric_response": {"method": "Perturbation theory in r²SCAN+rVV10 by our DFT code, on a shifted 2×2×2 mesh, with the ions' part from the harmonic modes at Γ. One soft mode can dominate that part in a cell.", "known_error": "These weren't themselves checked against measurements. In 356 oxide cells both constants were a median 2% above those of a method in VASP, whose static constant erred by about 25% against measured oxides. That one was 1.6 to 1.8 times too high for five of nine films with much La or Zr, and only 0.4 to 0.6 of the four highest measured constants, those of Nb₂O₅, SrTa₂O₆, LaLuO₃ and a bismuth borate.", "electronic_dielectric_constant": 4.69, "static_dielectric_constant": 25.2, "mean_born_charges_e": {"Al": 3.09, "Hf": 5.16, "O": -2.51, "Ti": 4.87, "Zr": 5.15}}, "notes_on_the_results": {"remarks": ["1 of the 6 melts showed Bragg peaks at first, and ended amorphous only when cooled again, faster."]}, "run_times": ["r²SCAN+rVV10 relaxation, perturbation theory with a field and Allen–Feldman sums in our DFT code (100 atoms): 451 s on 16 vCPUs (AMD EPYC)."]}